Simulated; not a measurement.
{"formula": "Rb2Ce2MgSe6", "space_group": "C2/m", "property": "band gap", "method": {"name": "HSE06, without phonons or spin–orbit coupling, but for the values that name the coupling", "program": "dft", "known_error": "In our three tests on gaps that end in an empty f level, HSE06 without spin–orbit coupling lay 0 to 1.1 eV above the measured optical gap."}, "notes": ["HSE06's band edges were sought on its k-mesh, at points where the ground state's bands lie at or near their edges, and where its own levels pointed to a narrower gap. So a place that symmetry doesn't fix is usually taken from those bands, and is only rough.", "The change that spin–orbit coupling makes to the gap is from HSE06 made self-consistent with it.", "Coordinates of k are in the reciprocal axes of the conventional cell.", "The remaining notes are on the crystal's structure and ground state.", "r²SCAN leaves the 4f electron of trivalent Ce at the Fermi level, which can make an insulator a metal. A partly filled 4f shell has several states in r²SCAN, and a calculation can end in one that is up to 0.1 eV per atom above the lowest."], "caution": "The crystal's structure or ground state is in some doubt; see the notes after the results.", "values": {"band_gap_eV": 2.04, "gap_type": "indirect, but nearly direct", "valence_top_at": "Γ", "conduction_bottom_at": "zone-boundary point k = (0, 0, 0.5)", "least_direct_gap_eV": 2.05, "least_direct_gap_at": "near k = (0, 0, 0.33)", "band_gap_with_spin_orbit_eV": 1.82, "least_direct_gap_with_spin_orbit_eV": 1.84}, "structure": {"cell": {"a": 7.175, "b": 12.385, "c": 8.367, "beta": 106.47}, "sites": [["Rb", "4g", 0, 0.1661, 0], ["Ce", "4h", 0, 0.3335, 0.5], ["Mg", "2c", 0, 0, 0.5], ["Se", "4i", 0.2636, 0, 0.3103], ["Se", "8j", 0.2286, 0.1647, 0.6915]], "relaxed_in": "r²SCAN+rVV10", "starting_structure": "a calculated one from the Alexandria database"}, "ground_state": {"method": "r²SCAN+rVV10", "program": "dft", "energy_above_hull_meV_per_atom": 68, "band_gap_eV": 1.24, "magnetic_order": "none"}, "notes_on_the_results": {"notes": ["The remaining notes are on the crystal's structure and ground state.", "Its Ce comes out tetravalent, with no moment, which is doubtful in a compound without N, O, F or Cl: in our tests Ce was trivalent in all 30 such compounds that had a gap and a measured structure, though most of their formulas ask for that. So the real crystal, if it exists, may have moments on Ce, and then a narrower gap or none, whatever the method's usual error."]}, "run_times": {"this_property": ["HSE06 single point with band energies, 2 runs (11 atoms): 2.1 min (12 k-points, bands at 6 k-points) and 7.9 min (48 k-points, bands at 5 k-points) on 16 vCPUs (Intel Xeon).", "r²SCAN+SOC single point with band energies (11 atoms, 3×3×3 k-mesh, with a search for the band edges over many further k-points): 28 s on 16 vCPUs (Intel Xeon).", "HSE06+SOC single point with band energies (11 atoms, 12 k-points, bands at 2 k-points): 7.1 min on 32 vCPUs (Intel Xeon).", "r²SCAN single point, 2 runs (11 atoms): 14 s (24 k-points) and 48 s (108 k-points) on 4 vCPUs (Intel Xeon).", "r²SCAN single point with band energies (11 atoms, 24 k-points, bands at 76 k-points): 10 s on 16 vCPUs (Intel Xeon).", "r²SCAN single point with band energies (11 atoms, 24 k-points, bands at 37 k-points): 23 s on 4 vCPUs (Intel Xeon).", "Together these used 6.7 vCPU-hours."]}}